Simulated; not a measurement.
{"formula": "CsEuSiS4", "space_group": "P2_12_12_1", "property": "vacancy", "of": {"defect": "Si vacancy", "ends_as": "S on Si's site beside a vacancy of S", "charge": 0}, "method": {"name": "r²SCAN+rVV10 supercell, relaxed in a fixed cell", "program": "dft", "known_error": "In 25 pure metals the vacancy's energy was 0.3 eV from the measured one on average and up to 1.1 eV off, and five vacancies other than O's in compounds with a gap were 0.2 to 1.1 eV too low; no alloy or metallic compound was checked, and of magnetic compounds only two oxides, whose O vacancies were 0.3 and 0.9 eV too high."}, "notes": ["It is in a ferromagnetic supercell of 112 atoms that repeats every 13.5 Å.", "Without a U, a semilocal functional misjudges the 4f shell of Eu. So a vacancy that changes the number of 4f electrons may be 1 eV or more off, and in an oxide one that adds to them is probably too cheap.", "In the compound the chemical potential of Si is at most its element's, and wherever it is lower, the vacancy costs less by as much.", "This functional tends to spread electrons that may really be localised, with a distortion and a deep level, and no starting structure was made to localise a single one.", "Only the neutral defect was calculated, though in a crystal with a gap a charged one may cost less.", "The remaining notes are on the crystal's structure and ground state.", "r²SCAN puts Eu's filled 4f levels too high, which narrows the gap of a compound of divalent Eu or closes it, and its volume can be 5% too small. It also binds trivalent Eu too weakly, by about 0.6 eV for each Eu atom beyond its usual error, in our test against measurement.", "Beside the open 4f shell of trivalent Ce, Eu or Yb, the gap in r²SCAN+rVV10 usually opens at the 4f levels, and was 4 to 8 times too narrow in our tests on five oxides.", "r²SCAN+rVV10 can choose the wrong magnetic order, or give one to a crystal that really has none."], "caution": "Some of these results are doubtful; see the notes after them.", "values": {"formation_energy_with_its_atom_put_in_its_element_eV": 2.55, "the_same_with_no_atom_moved_eV": 7.53, "element_as": "Si (space group Fd-3m)", "change_of_net_moment_muB": 2.0}, "structure": {"cell": {"a": 6.466, "b": 6.761, "c": 17.56}, "sites": [["Cs", "4a", -0.0094, 0.0098, 0.0324], ["Eu", "4a", 0.2118, 0.529, 0.7254], ["Si", "4a", 0.2152, 0.0192, 0.3357], ["S", "4a", 0.0432, 0.5169, 0.0915], ["S", "4a", 0.0674, 0.7514, 0.8569], ["S", "4a", 0.1116, 0.2467, 0.8468], ["S", "4a", 0.113, 0.0689, 0.2223]], "relaxed_in": "r²SCAN+rVV10", "starting_structure": "a measured one from the Crystallography Open Database"}, "ground_state": {"method": "r²SCAN+rVV10", "program": "dft", "energy_above_hull_meV_per_atom": 0, "magnetic_order": "ferromagnetic", "kind_of_order_is_decided_in_this_method": false}, "notes_on_the_results": {"notes": ["Relaxing moves the nearest atoms: 4 S by 0.08 to 1.87 Å inwards. One S atom moves into the empty site and leaves its own, so the defect is an antisite beside a vacancy of S. The distances that shorten by 0.4 Å or more, to under 3.6 Å, are 3 S–S from 3.45 to 2.05 Å, 1 Eu–S from 4.20 to 3.33 Å and 1 Eu–S from 4.03 to 3.54 Å.", "The crystal's gap in r²SCAN+rVV10 is 0.12 eV, and the vacancy leaves 2.0 electrons in the conduction band or near it. Electrons or holes crowd the band of so small a cell, and an estimate of that, 0.07 eV, has been taken off the energy. Even so, the vacancy's energy can lie 0.5 eV from a lone one's.", "A learned potential (PET-OMat) gave DFT its first guess. It also pushed the atoms around this vacancy to look for other minima, and the lowest that it reached in that way led DFT to a higher form. Ten further starting structures for DFT had a new bond or two between the vacancy's anions, or one anion moved into the empty site. Those gave no clearly lower form. Also relaxed: the same site from a pushed guess, 0.12 eV higher (its largest move is S's 2.00 Å, its shortest new contact is S–S at 2.05 Å and its highest filled level lies about 0.2 eV above the valence band); the same site from a starting structure with an anion in the empty site, 0.23 eV higher (its largest move is S's 1.96 Å, its shortest new contact is S–S at 2.04 Å and its highest filled level lies about 0.1 eV above the valence band); the same site from a starting structure with bonded anions, 0.25 eV higher (its largest move is S's 1.95 Å, its shortest new contact is S–S at 2.04 Å and its highest filled level lies about 0.2 eV above the valence band); the same site from a starting structure with bonded anions, 0.29 eV higher; the same site from a starting structure with bonded anions, 1.35 eV higher; the same site from a starting structure with bonded anions, 1.42 eV higher.", "The remaining notes are on the crystal's structure and ground state.", "Learned potentials relaxed some other structures of this formula and put them higher, and DFT didn't calculate them, so one may still be lower.", "Its Eu has a moment of about 6 μB, which marks it as trivalent, or nearly so. The real trivalent ion has no moment in its ground state, since its orbital moment, which is left out here, cancels its spin. r²SCAN+rVV10 also puts its one empty majority-spin 4f level at or just above the Fermi level, which closes any real gap or makes it far too narrow.", "The magnetic order is undecided, since the lowest states are too close to rank with confidence."]}, "run_times": {"this_property": ["The learned potential PET-OMat, relaxations of a supercell with a vacancy (111 atoms, 1 defect position): 86 s on 16 vCPUs (Intel Xeon).", "r²SCAN+rVV10 relaxation in a fixed cell, 14 runs (4 k-points, spin-polarised): from 3.5 min (112 atoms, 7 steps) to 13 min (111 atoms, 19 steps) on 16 vCPUs, summing to 91 min.", "r²SCAN+rVV10 single point, 18 runs (spin-polarised): from 35 s (28 atoms, 16 k-points) to 12 min (111 atoms, 3×3×3 k-mesh) on 16 vCPUs, summing to 55 min.", "Together these used 39 vCPU-hours.", "Its runs, timed or not, include those on the perfect crystal, but not any shared ones behind its element's energy."]}}